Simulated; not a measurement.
{"formula": "IrSi", "space_group": "Pnma", "property": "relaxed structure and ground state", "method": {"name": "PBEsol", "program": "VASP 6.6.1", "in_general": "The crystal is relaxed with density functional theory in VASP, a plane-wave PAW code, using PBEsol, a GGA functional, with spin. DFT starts from a learned potential's guess (PET-MAD or PET-OMat) where that lies near the starting structure, and from the starting structure too where the guess goes far. A few collinear magnetic orders are tried wherever a moment survives, and the relaxation keeps the starting symmetry unless such an order lowers it. All this is at 0 K, for perfectly ordered crystals, without zero-point energy, spin–orbit coupling, a Hubbard U or long-range dispersion forces. VASP gives the energies, forces and stresses, and our own optimiser moves the atoms and the cell, with the stress corrected for the finite cutoff."}, "values": {"volume_Å3_per_atom": 14.0, "density_g_per_cm3": 13.06, "formation_energy_eV_per_atom": -0.73, "band_gap_eV": 0.0, "magnetic_order": "none"}, "structure": {"cell": {"a": 5.529, "b": 3.236, "c": 6.261}, "sites": [["Ir", "4c", 0.0041, 0.25, 0.2042], ["Si", "4c", 0.1822, 0.25, 0.5629]], "relaxed_in": "PBEsol", "starting_structure": "a measured one from the Crystallography Open Database", "before_relaxation": {"space_group": "Pnma", "cell": {"a": 5.558, "b": 3.211, "c": 6.273}, "sites": [["Ir", "4c", 0.005, 0.25, 0.2], ["Si", "4c", 0.19, 0.25, 0.57]]}}, "measured": ["Measured at an unlisted temperature: a = 5.558 Å, b = 3.211 Å and c = 6.273 Å (Korst et al., Journal of Physical Chemistry 61, 1541, 1957; COD 1527672). The relaxed volume is 0.1% larger. In the measured cell, the relaxed fractional coordinates put every atom within 0.07 Å of its measured place."], "notes_on_the_results": {"notes": ["Relaxed IrSi: space group Pnma, 8 atoms in the primitive cell, 14.00 Å³ per atom, 13.06 g/cm³", "Neighbours: Ir has 6 Si at 2.41 to 2.53 Å and 4 Ir (2 at 2.82 and 2 at 3.03 Å). Si has 6 Ir at 2.41 to 2.53 Å and 2 Si at 2.70 Å.", "Formation energy: −0.730 eV per atom, from fcc Ir (space group Fm-3m) and Si (space group Fd-3m).", "Magnetism: no moments. No lower state came from starting with parallel spins.", "Band gap (PBEsol): none, so it is a metal. The density of states at the Fermi level, averaged over about 0.1 eV, is 0.37 per eV per atom."]}, "run_times": {"this_calculation": ["VASP, PBEsol single point, 4 runs (8 atoms): from 22 s (54 k-points, spin-polarised, light settings) to 29 s (224 k-points, spin-polarised, light settings) on 16 vCPUs, summing to 1.7 min.", "The learned potential PET-OMat, finite-difference Hessian to precondition DFT's relaxation, 2 runs (8 atoms): 9 to 14 s each on 4 vCPUs (Intel Xeon).", "VASP, PBEsol relaxation, 2 runs (8 atoms): 68 s (420 k-points, 3 steps) and 88 s (168 k-points, 6 steps) on 16 vCPUs (Intel Xeon).", "VASP, PBEsol single point with band energies (8 atoms, 400 k-points, bands at 198 k-points): 51 s on 16 vCPUs (Intel Xeon).", "Together these used 84 vCPU-minutes."]}}